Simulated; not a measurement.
{"formula": "RbTl2MnBr6", "space_group": "P1", "property": "effective masses", "method": {"name": "r²SCAN+U+rVV10 without spin–orbit coupling or phonons, as the bare bands' conductivity masses, averaged over each edge's carriers at 300 K", "program": "The DFT code and BoltzTraP2 26.3.1", "known_error": "We have no test on magnets, whose masses depend strongly on the functional and the U."}, "notes": ["A carrier's mass is the harmonic mean over directions.", "The distance to the next band is the least at one k-point, among the states within 0.1 eV of the edge.", "A density-of-states mass is that of one band with both spins which would hold as many carriers.", "Spin–orbit coupling on its heavy atoms can change the masses markedly.", "The moments are held in their order, which a real crystal may have lost at 300 K. Another order, even of nearly the same energy, can halve or double a heavy mass.", "These masses can depend strongly on the U, and with the same U two codes differed by a quarter in one of our tests. Real carriers in such a crystal may hop as small polarons, which are left out.", "Coordinates of k are in the reciprocal axes of the conventional cell.", "The remaining notes are on the crystal's structure and ground state.", "In our tests on five chlorides and bromides, the gap in r²SCAN with a U was up to 1.5 eV too narrow.", "r²SCAN+U+rVV10 can choose the wrong magnetic order, or give one to a crystal that really has none."], "caution": "Some of these results are doubtful; see the notes after them.", "values": {"electron_mass_mₑ": 2.4, "electron_masses_by_direction_mₑ": {"at 6° from [10−1]": 1.0, "at 18° from [111]": 4.7, "at 22° from the normal to the ac plane": 27}, "electron_density_of_states_mass_mₑ": 2.2, "effective_density_of_conduction_states_at_300_K_per_cm3": 8.3e+19, "conduction_bottom_at": "zone-boundary point k = (0, 0.5, 0)", "distance_to_the_next_conduction_band_of_its_spin_eV": 0.08, "distance_to_the_conduction_bottom_of_the_other_spin_eV": 2.79, "hole_mass_mₑ": 2.6, "hole_masses_by_direction_mₑ": {"at 13° from [11−1]": 1.4, "at 12° from [111]": 3.6, "at 8° from b": 5.8}, "hole_density_of_states_mass_mₑ": 1.7, "effective_density_of_valence_states_at_300_K_per_cm3": 5.8e+19, "valence_top_at": "zone-boundary point k = (0, 0, 0.5)", "distance_to_the_next_valence_band_of_its_spin_eV": 0.07, "distance_to_the_valence_top_of_the_other_spin_eV": 0.07}, "structure": {"cell": {"a": 10.946, "b": 8.771, "c": 10.415, "alpha": 91.73, "beta": 92.44, "gamma": 138.53}, "sites": [["Rb", "1a", 0, 0, 0], ["Rb", "1a", 0.6037, 0.0427, 0.4826], ["Tl", "1a", 0.0893, 0.4708, 0.7594], ["Tl", "1a", 0.1101, 0.6165, 0.2455], ["Tl", "1a", 0.5117, 0.528, 0.2608], ["Tl", "1a", 0.6558, 0.515, 0.7447], ["Mn", "1a", 0.0947, 0.0348, 0.5096], ["Mn", "1a", 0.5981, 0.0458, 0.0051], ["Br", "1a", 0.2071, 0.207, 0.7347], ["Br", "1a", 0.2471, 0.4551, 0.4393], ["Br", "1a", 0.2968, 0.5695, 0.0412], ["Br", "1a", 0.3972, 0.1885, 0.4854], ["Br", "1a", 0.4083, 0.0123, 0.836], ["Br", "1a", 0.5049, 0.1393, 0.1756], ["Br", "1a", 0.684, 0.9436, 0.8325], ["Br", "1a", 0.7771, 0.0623, 0.1797], ["Br", "1a", 0.7915, 0.8774, 0.5302], ["Br", "1a", 0.8986, 0.5139, 0.9723], ["Br", "1a", 0.94, 0.6117, 0.5773], ["Br", "1a", 0.9854, 0.8603, 0.2852]], "relaxed_in": "r²SCAN+U+rVV10 (U = 1.7 eV on Mn)", "starting_structure": "a calculated one from the Alexandria database"}, "ground_state": {"method": "r²SCAN+U+rVV10", "program": "dft", "energy_above_hull_meV_per_atom": 95, "magnetic_order": "ferromagnetic", "kind_of_order_is_decided_in_this_method": false}, "notes_on_the_results": {"notes": ["The gap of these bands, 0.20 eV, is well under HSE06's, 0.81, but HSE06 can overstate the gaps of such compounds, so either may be the nearer.", "The real crystal may be a metal, without these band edges.", "The remaining notes are on the crystal's structure and ground state.", "The crystal's relaxation began in space group P1 with 10 atoms in the primitive cell, and didn't keep that symmetry.", "The magnetic order is undecided, since an order that lay near or below parallel spins in rougher runs has no final run on this structure."]}, "run_times": {"this_property": ["r²SCAN+U+rVV10 single point with band energies, 5 runs (20 atoms, 60 k-points, spin-polarised): from 1.9 min (bands at 42 k-points) to 5.3 min (bands at 320 k-points) on 16 vCPUs, summing to 18 min.", "BoltzTraP2, band interpolation and Boltzmann transport (20 atoms, 10 bands, 558 irreducible k-points): 6 s on 4 vCPUs (AMD EPYC).", "Together these used 4.7 vCPU-hours."]}}